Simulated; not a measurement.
{"formula": "Sc3ZrSn", "space_group": "P2_1/m", "property": "relaxed structure and formation energy", "method": {"name": "r²SCAN", "program": "dft", "known_error": "On alloys and other crystals with few anions or none in our tests, it missed measured formation enthalpies by 0.05 eV per atom and volumes by 1.5% on average. Its competing phases and elements may have used any of our builds. Put on one zero, their energies agreed within 0.13 meV per atom in nine of ten, but about one magnetic run in fifty ended in another state."}, "notes": ["A learned potential took the relaxation's first steps, and DFT finished it. No distortion of lower symmetry was looked for, except any that an order of spins or orbitals brings, so the crystal may be unstable against one.", "The values with spin–orbit coupling rest on a further run, with no atom moved and the spins started along c. All the others leave it out.", "The hull is built from a list of measured and predicted phases of these elements, in the same method. Most of those were relaxed by a learned potential and then loosely by DFT, which in a few left the potential's cell as it was.", "In our tests the cohesive energies of 22 transition metals missed by 0.4 eV per atom on average, and a compound carries its elements' errors in proportion.", "The states at the Fermi level are averaged over about 0.1 eV.", "A label such as Sc1 counts that element's sites, in the structure's order.", "The formation energy is relative to hcp Sc (ferromagnetic in r²SCAN, unlike the real metal; the moments lower that metal by about 40 meV per Sc atom), ω-Zr (lower in r²SCAN than its usual form) and grey Sn.", "Our list of phases has no other structure of this formula, so none was compared.", "r²SCAN puts grey tin, the reference for Sn, about 0.1 eV per atom too far below white tin, the metal (against the real difference in Mehl et al., arXiv:2010.07168). So a metal's formation energy can be about 0.1 eV too high for each Sn atom, as our fit to measured intermetallics also finds, with a wide scatter. That changes its energy above the hull only where elemental Sn is a competing phase."], "caution": "Some of these results are doubtful; see the notes after them.", "structure": {"cell": {"a": 5.67, "b": 5.084, "c": 8.306, "beta": 106.75}, "sites": [["Sc", "2e", 0.1404, 0.25, 0.0955], ["Sc", "2e", 0.3332, 0.25, 0.4926], ["Sc", "2e", 0.7537, 0.25, 0.2838], ["Zr", "2e", 0.5057, 0.25, 0.887], ["Sn", "2e", 0.9178, 0.25, 0.6913]], "relaxed_in": "r²SCAN", "before_relaxation": {"source": "a calculated one from the Alexandria database", "space_group": "P2_1/m", "cell": {"a": 5.708, "b": 5.03, "c": 8.34, "beta": 106.77}, "sites": [["Sc", "2e", 0.1446, 0.25, 0.098], ["Sc", "2e", 0.3321, 0.25, 0.4948], ["Sc", "2e", 0.7503, 0.25, 0.2829], ["Zr", "2e", 0.5071, 0.25, 0.889], ["Sn", "2e", 0.9183, 0.25, 0.6916]]}}, "values": {"formation_energy_eV_per_atom": -0.357, "energy_above_hull_meV_per_atom": 55, "cohesive_energy_eV_per_atom": 4.56, "band_gap_eV": 0.0, "states_at_fermi_level_per_eV_per_atom": 0.68, "unenhanced_sommerfeld_coefficient_mJ_per_K2_per_mol_of_atoms": 1.59, "density_g_per_cm3": 5.0, "volume_Å3_per_atom": 22.92, "magnetic_order": "antiferromagnetic", "kind_of_order_is_decided_in_this_method": false, "net_moment_μB_per_formula_unit": 0.0, "formation_energy_with_spin_orbit_eV_per_atom": -0.357, "band_gap_with_spin_orbit_eV": 0.0, "states_at_fermi_level_with_spin_orbit_per_eV_per_atom": 0.68, "dimensions_of_bonding": 3, "is_polar": false, "nearest_neighbours_Å": {"Sc–Sc": 3.04, "Sc–Zr": 3.06, "Sc–Sn": 3.09}, "neighbours": {"Sc1": "5 Sc at 3.04 to 3.38 Å, 4 Zr (1 at 3.06, 2 at 3.22 and 1 at 3.52 Å) and 3 Sn (2 at 3.17 and 1 at 3.23 Å) [anticuboctahedron]", "Sc2": "4 Sn (2 at 3.09, 1 at 3.24 and 1 at 3.25 Å), 1 Zr at 3.14 Å and 7 Sc at 3.15 to 3.33 Å [anticuboctahedron]", "Sc3": "6 Sc at 3.04 to 3.38 Å, 3 Zr (2 at 3.07 and 1 at 3.19 Å) and 3 Sn (2 at 3.12 and 1 at 3.24 Å) [anticuboctahedron]", "Zr": "8 Sc at 3.06 to 3.52 Å, 2 Zr at 3.17 Å and 2 Sn at 3.21 and 3.26 Å [anticuboctahedron]", "Sn": "10 Sc at 3.09 to 3.25 Å and 2 Zr at 3.21 and 3.26 Å [anticuboctahedron]"}, "lowest_mixture_of_other_formulas": [{"formula": "Sc3Sn", "space_group": "P6_3/mmc", "share_of_atoms": 0.725, "formation_energy_eV_per_atom": -0.509, "structure_is_from": "the Materials Project"}, {"formula": "ScZr8", "space_group": "P6/mmm", "share_of_atoms": 0.225, "formation_energy_eV_per_atom": -0.02, "structure_is_by_analogy": true}, {"formula": "Sc5Sn3", "space_group": "P6_3/mcm", "share_of_atoms": 0.05, "formation_energy_eV_per_atom": -0.753, "structure_is_from": "the Materials Project"}], "energy_above_that_mixture_meV_per_atom": 55}, "notes_on_the_results": {"notes": ["The magnetic order is undecided, since the lowest states are too close to rank with confidence. DFT often gives a metal weak moments that the real one lacks, so this one's may not be real."]}, "run_times": {"relaxation_and_ground_state": ["The learned potential PET-MAD, first guess at the structure, which DFT may not use (10 atoms): 14 s on 4 vCPUs (AMD EPYC).", "r²SCAN single point, 2 runs (10 atoms): 9 s (192 k-points, light settings) and 17 s (36 k-points, spin-polarised) on 4 vCPUs (AMD EPYC).", "r²SCAN single point, 32 runs (spin-polarised): from 16 s (10 atoms, 192 k-points, light settings) to 1.9 min (20 atoms, 240 k-points) on 16 vCPUs (AMD EPYC), summing to 21 min.", "r²SCAN relaxation, 3 runs (spin-polarised): from 59 s (10 atoms, 180 k-points, 7 steps) to 2.7 min (20 atoms, 240 k-points, 5 steps) on 16 vCPUs (AMD EPYC), summing to 5.8 min.", "r²SCAN single point with band energies (20 atoms, 240 k-points, bands at 161 k-points, spin-polarised): 89 s on 16 vCPUs (AMD EPYC).", "r²SCAN single point with density of states (20 atoms, 50 k-points, 400-point k-mesh for the density of states, spin-polarised): 37 s on 16 vCPUs (AMD EPYC).", "r²SCAN+SOC single point with density of states (20 atoms, 50 k-points, 400-point k-mesh for the density of states): 3.9 min on 16 vCPUs (AMD EPYC).", "Together these used 8.7 vCPU-hours."]}}